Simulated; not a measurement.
{"step": "cyclo[CCH2CH2CHCHCHCH2CH]* → cyclo[CCCH2CH2CHCHCHCH2]* + H*", "face": "IrAl(110)", "about": "Part of a network of reactions for the thermal atomic layer deposition of IrAl on itself. The slab was cut from the crystal at rev-vdW-DF2's lattice (a = 3.006 Å), and is 6.5 Å thick, with its lowest 50% of atoms held and Al and Ir outermost. In rev-vdW-DF2 it had the lowest surface energy, by only 1 to 3%, of 8 endings of 5 low-index faces that aren't polar, each in its smallest cell, at chemical potentials midway between those of the film's equilibria with its two neighbouring solids. In rev-vdW-DF2's tests of this slab with Cl, CO and an adatom, a finer k-mesh than the energies' moved an energy of adsorption by up to 0.04 eV (2.2%), a wider cell (where the site was the same) by 0.02 eV (1.0%), and more held layers by 0.08 eV (4.1%), where the percentages are of those energies' mean size.", "method": "Plane-wave PAW DFT in our DFT code. rev-vdW-DF2 made the structures and vibrations, from starts that learned potentials proposed, and r²SCAN+rVV10, optB88-vdW and RPBE are single points on those structures. optB88-vdW is close kin to rev-vdW-DF2, so their agreement shows little, and RPBE has no dispersion, so it binds large fragments too weakly. A star marks what is adsorbed. Each fragment is alone in its cell on a clean face, where a film that grows is crowded and rough. Energies are electronic, with no zero-point energy unless they say so. The slab is Al32Ir32, with its lowest 32 atoms held, in a cell of 1.02 nm² by 22.5 Å, with a dipole correction. Its k-mesh is 2×2 shifted for structures and 3×3 for energies, which are extrapolated from a Gaussian smearing of 0.2 eV. Each energy had a search for lower electronic states. rev-vdW-DF2's also tested for a magnet, and the other methods have spin only where it found one. Wavenumbers are with the slab held still, so by the reduced mass the stretch of a bond to one of its atoms is too low, by up to about half where that atom is much the lighter. Reactants and products are each at their lowest found, and apart, from runs that aren't among those timed here. Atoms count as bonded within 1.22 times the sum of their covalent radii plus 0.1 Å, and hollows of different stacking aren't told apart.", "search": "The learned potential PET-MAD began 18 scans and 40 guesses with the bonds half made, and refined the lowest, which it also tried at 24 other places. Another learned potential climbed from 32 copies of the lowest tops. DFT tried 1 of the lowest paths, and a lower one may exist. Moves between sites and conformers are taken to be faster than the step. One calculator jumped between all these structures, which is the likely cause of any warning on its trajectory's energy.", "known_errors": ["Against 15 barriers of small molecules on Ru, Rh, Ir and NiAl, derived from measurements (three are those of functionals that match molecular beams, one of them RPBE), the mean absolute error was 0.41 eV (46% of the mean size) in rev-vdW-DF2, 0.50 (55%) in r²SCAN+rVV10, 0.35 (39%) in optB88-vdW and 0.16 (18%) in RPBE. On average rev-vdW-DF2 put the 7 from the gas 0.56 eV (77%) too low, the 5 splittings on the surface 0.29 eV (31%) too low and the 3 recombinations 0.28 eV (22%) too high. In rev-vdW-DF2, 29 differences between them of over 0.2 eV (0.87 on average) were 58% off, and 86% had the right sign. So rev-vdW-DF2 missed our pass mark (0.2 eV and 25%, with differences under 50% off and 85% right in sign). RPBE met it. Trends between faces are barely tested. No measured case had a halogen, a precursor or a large ligand, or was on Mo or a silicide.", "A random 162 steps were searched again on PET-MAD alone, about three times as hard and from another seed. In rev-vdW-DF2 its top was over 0.1 eV lower (about 14% of a typical barrier) in 24, and that much higher in 11. Only 10 of the lower ones were converged saddles that lead to the products, and those were at most 0.5 eV lower.", "As a test of the program alone, VASP made r²SCAN+rVV10 single points on the same structures for 1099 steps of smaller fragments without spin. Its barriers differed from our DFT code's by a mean 0.004 eV (0.6% of their mean size), and by at most 0.03."], "outcome": "The top is a saddle that was converged on DFT's forces, with a negative curvature along its mode. DFT relaxations from its two sides gave the structures before and after it. Those could stop at 0.05 eV/Å, so either may be a shelf and no true minimum.", "top_above_the_reactants_eV": {"rev-vdW-DF2": 0.03, "r²SCAN+rVV10": 0.01, "optB88-vdW": 0.05, "RPBE": 0.04, "range": "0.04 eV, of values near zero (0.04 eV without RPBE)"}, "reaction_energy_eV": {"rev-vdW-DF2": -0.64, "r²SCAN+rVV10": -0.65, "optB88-vdW": -0.65, "RPBE": -0.62, "range": "0.03 eV, 5% of their mean size (0.01 eV without RPBE)", "signs": "agree"}, "rates": {"about": "By transition-state theory, at kT/h over the highest in free energy of the top and the two sides, with no tunnelling, diffusion or count of equivalent paths. Where two fragments meet, a constant is per site, and is to be multiplied by both coverages. The adsorbate's atoms vibrate harmonically on a rigid slab, with imaginary modes and those under 50 cm⁻¹ raised to that, which understates the entropy of what is loosely bound.", "°C": [200, 300, 400], "forward": {"rev-vdW-DF2_zero_point_change_to_the_top_eV": -0.07, "rev-vdW-DF2_prefactor_over_the_top_at_300_°C_per_s": "8.3e+12", "log10_rate_constant_per_s": {"rev-vdW-DF2": [13.0, 13.1, 13.1], "r²SCAN+rVV10": [13.0, 13.1, 13.1], "optB88-vdW": [13.0, 13.1, 13.1], "RPBE": [13.0, 13.1, 13.1], "range": [0.0, 0.0, 0.0], "range_without_RPBE": [0.0, 0.0, 0.0]}}, "backward": {"rev-vdW-DF2_zero_point_change_to_the_top_eV": 0.0, "rev-vdW-DF2_prefactor_over_the_top_at_300_°C_per_s": "2.0e+12", "log10_rate_constant_per_s": {"rev-vdW-DF2": [5.0, 6.3, 7.2], "r²SCAN+rVV10": [4.8, 6.2, 7.1], "optB88-vdW": [4.9, 6.2, 7.1], "RPBE": [5.1, 6.4, 7.3], "range": [0.3, 0.2, 0.2], "range_without_RPBE": [0.2, 0.1, 0.1]}}}, "in_rev-vdW-DF2": {"apart": {"cyclo[CCH2CH2CHCHCHCH2CH]*": "C to 1 Al and 1 Ir (×2); H to 1 Ir; C to 1 Ir (×3)", "cyclo[CCCH2CH2CHCHCHCH2]*": "C to 1 Al and 1 Ir (×2); C to 1 Ir (×3)", "H*": "H to 1 Ir"}, "along_the_path": {"before": {"eV_against_the_top_on_the_structures_mesh": -0.03, "parting_C2–H3_Å": 1.21, "bonded": "C to 1 Al and 1 Ir (×2); H to 1 Ir; C to 1 Ir (×3)"}, "top": {"eV_against_the_top_on_the_structures_mesh": 0.0, "parting_C2–H3_Å": 1.42, "bonded": "C to 1 Al and 1 Ir (×2); H to 1 Ir; C to 1 Ir (×3)"}, "after": {"eV_against_the_top_on_the_structures_mesh": -0.49, "parting_C2–H3_Å": 2.42, "bonded": "C to 1 Al and 1 Ir (×2); H to 1 Ir; C to 1 Ir (×3)"}}, "at_the_top": {"bonds_to_the_slab_Å": {"C1–Ir(s)": [2.09], "C1–Al(s)": [2.24], "C2–Al(s)": [2.19], "C2–Ir(s)": [2.22], "H3–Ir(s)": [1.69], "C7–Ir(s)": [2.25], "C9–Ir(s)": [2.27], "C11–Ir(s)": [2.2]}, "own_bonds_Å": {"C1–C2": 1.39, "C2–C4": 1.52, "C4–C7": 1.54, "C7–C9": 1.44, "C9–C11": 1.5, "C11–C13": 1.54, "C1–C16": 1.51, "C13–C16": 1.55}, "bader_charge_e": -0.88, "bader_charges_e": {"C1": -0.33, "C2": -0.41, "C4": 0.04, "C7": -0.12, "C9": -0.1, "C11": -0.09, "C13": 0.05, "C16": 0.03}, "work_function_eV": {"clean": 5.22, "with_it": 4.1}, "d_band_centre_of_the_bonded_atoms_when_clean_eV": -1.69, "largest_move_of_a_slab_atom_Å": 0.23, "wavenumbers_cm-1": "659i 134 147 186 202 265 306 311 328 378 389 405 537 549 593 663 684 749 765 798 833 846 854 924 935 989 1006 1018 1042 1107 1151 1167 1213 1220 1256 1283 1306 1328 1348 1389 1402 1415 1429 1441 1798 2868 2894 2907 2915 2945 2950 2961 2985 3022", "structure_Å": "C1 0.00 0.00 1.53; C2 -0.88 -1.08 1.58; H3 -0.19 -2.32 1.52; C4 -2.08 -1.24 2.49; H5 -1.82 -0.90 3.51; H6 -2.29 -2.32 2.58; C7 -3.38 -0.54 2.06; H8 -4.25 -1.09 2.44; C9 -3.57 0.88 2.00; H10 -4.55 1.22 2.36; C11 -2.52 1.96 2.03; H12 -3.03 2.86 2.38; C13 -1.35 1.75 3.00; H14 -1.74 1.21 3.88; H15 -1.07 2.75 3.38; C16 -0.01 1.11 2.55; H17 0.51 0.73 3.45; H18 0.66 1.92 2.19; Al(s) -1.38 0.05 -0.23; Ir(s) 1.24 -0.07 -0.15; Ir(s) -0.48 -2.43 -0.14; Ir(s) -3.95 0.00 -0.05; Ir(s) -2.26 2.43 -0.10"}}, "run_times": ["a search for a fragment's poses with the learned potential PET-MAD (82 atoms): 491 s on 16 vCPUs (AMD EPYC).", "a search for a step's saddles with the learned potential PET-MAD (82 atoms): 949 s on 16 vCPUs (Intel Xeon).", "rev-vdW-DF2 search for a saddle and its ends in our DFT code, with the learned potential PET-MAD choosing the steps (82 atoms): 313 s on 16 vCPUs (Intel Xeon).", "rev-vdW-DF2 relaxation of a slab in our DFT code (64 atoms): 18 s on 16 vCPUs (AMD EPYC).", "rev-vdW-DF2 single point on a slab in our DFT code, with a search for lower electronic states, 3 runs (64 to 82 atoms): 18 to 183 s each on 16 vCPUs (AMD EPYC).", "r²SCAN+rVV10 single point on a slab in our DFT code, with a search for lower electronic states, 2 runs (64 to 82 atoms): 67 to 136 s each on 16 vCPUs (AMD EPYC).", "optB88-vdW single point on a slab in our DFT code, with a search for lower electronic states, 2 runs (64 to 82 atoms): 24 to 67 s each on 16 vCPUs (AMD EPYC, Intel Xeon).", "RPBE single point on a slab in our DFT code, with a search for lower electronic states, 2 runs (64 to 82 atoms): 18 to 49 s each on 16 vCPUs (AMD EPYC, Intel Xeon).", "searches for saddles and their ends with a learned potential, and not DFT (82 atoms): 23 s on one shared H100.", "rev-vdW-DF2 force constants of an adsorbate by finite differences in our DFT code, 3 runs (82 atoms): 504 to 763 s each on 16 vCPUs (AMD EPYC, Intel Xeon)."]}